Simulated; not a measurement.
{"formula": "CaVO3", "space_group": "P-1", "property": "relaxed structure and formation energy", "method": {"name": "r²SCAN+U (U = 1 eV on V)", "program": "dft", "known_error": "On oxides and halides with a U in our tests, it missed measured formation enthalpies by 0.03 eV per atom and volumes by 1% on average. Its competing phases and elements may have used any of our builds. Put on one zero, their energies agreed within 0.13 meV per atom in nine of ten, but about one magnetic run in fifty ended in another state."}, "notes": ["A learned potential took the relaxation's first steps, and DFT finished it. No distortion of lower symmetry was looked for, except any that an order of spins or orbitals brings, so the crystal may be unstable against one.", "The hull is built from a list of measured and predicted phases of these elements, in the same method. Most of those were relaxed by a learned potential and then loosely by DFT, which in a few left the potential's cell as it was.", "The energies of the metals with a U, and of O₂, F₂ and Cl₂, each have a shift that is fitted to measured formation enthalpies.", "A label such as V1 counts that element's sites, in the structure's order.", "The formation energy is relative to fcc Ca, V's fitted energy and O₂'s fitted energy.", "Its gap is called direct or indirect in the zone of the magnetic cell, which is twice as large as the crystal's primitive cell and folds its bands.", "In our tests on six oxides and oxyhalides of Ti or V with one d electron, the gap in r²SCAN with a U was 0.1 to 0.7 eV too narrow in three, but about 0.8 too wide in the three whose measured gaps are only 0.1 to 0.2 eV.", "r²SCAN+U can choose the wrong magnetic order, or give one to a crystal that really has none.", "A U can give moments to a compound with one d electron that really has none, as it does the metal SrVO₃, and VO₂, whose ions really pair."], "caution": "Some of these results are doubtful; see the notes after them.", "values": {"formation_energy_eV_per_atom": -2.935, "energy_above_hull_meV_per_atom": 11, "band_gap_eV": 0.21, "gap_is_direct": false, "least_direct_gap_eV": 0.28, "density_g_per_cm3": 4.28, "volume_Å3_per_atom": 10.78, "magnetic_order": "antiferromagnetic", "kind_of_order_is_decided_in_this_method": true, "net_moment_μB_per_formula_unit": 0.0, "dimensions_of_bonding": 3, "is_polar": false, "nearest_neighbours_Å": {"V–O": 1.85, "Ca–O": 2.35}, "neighbours": {"Ca": "12 O at 2.35 to 3.05 Å [distorted CaO₁₂ cuboctahedron]", "V1": "6 O (2 at 1.85 and 4 at 1.96 Å) [VO₆ octahedron]", "V2": "6 O (2 at 1.85 and 4 at 1.96 Å) [VO₆ octahedron]", "O1": "2 V at 1.96 Å (166° apart) and 4 Ca at 2.40 to 2.91 Å", "O2": "2 V at 1.85 and 1.96 Å (155° apart) and 3 Ca (1 at 2.35, 1 at 2.58 and 1 at 2.87 Å)", "O3": "2 V at 1.85 and 1.96 Å (157° apart) and 4 Ca (2 at 2.40 to 2.48 and 2 at 2.94 to 3.00 Å)"}, "shortest_distances_of_other_pairs_Å": {"Ca–V": 3.24, "Ca–Ca": 3.63, "V–V": 3.72}, "lowest_mixture_of_other_formulas": [{"formula": "Ca10V6O25", "space_group": "P-6", "share_of_atoms": 0.586, "formation_energy_eV_per_atom": -3.032, "structure_is_from": "the Materials Project"}, {"formula": "CaV2O4", "space_group": "P2_1/c", "share_of_atoms": 0.3, "formation_energy_eV_per_atom": -2.81, "structure_is_from": "the Materials Project"}, {"formula": "CaV2O5", "space_group": "Pmmn", "share_of_atoms": 0.114, "formation_energy_eV_per_atom": -2.814, "structure_is_from": "the Materials Project"}], "energy_above_that_mixture_meV_per_atom": 5}, "measured": ["Measured on CaVO3 (perovskite type, Pnma): density 4.291 g/cm³ (X-ray cell volume)."], "structure": {"cell": {"a": 5.226, "b": 5.306, "c": 5.38, "alpha": 119.33, "beta": 119.14, "gamma": 90.13}, "sites": [["Ca", "2i", 0.2472, 0.7602, 0.5033], ["V", "1a", 0, 0, 0], ["V", "1e", 0.5, 0.5, 0], ["O", "2i", 0.2311, 0.2106, 0.4999], ["O", "2i", 0.2317, 0.3303, 0.048], ["O", "2i", 0.2857, 0.7992, 0.9842]], "relaxed_in": "r²SCAN+U (U = 1 eV on V)", "before_relaxation": {"source": "a calculated one from the Alexandria database", "space_group": "P-1", "cell": {"a": 5.327, "b": 5.417, "c": 5.446, "alpha": 119.59, "beta": 119.16, "gamma": 90.26}, "sites": [["Ca", "2i", 0.2472, 0.7639, 0.5088], ["V", "1a", 0, 0, 0], ["V", "1e", 0.5, 0.5, 0], ["O", "2i", 0.2157, 0.1996, 0.5001], ["O", "2i", 0.2484, 0.3399, 0.0735], ["O", "2i", 0.286, 0.7998, 0.9891]]}}, "notes_on_the_results": {"notes": ["Through its 12 O, Ca shares faces with 6 Ca and 8 V, and corners with 12 Ca. Through its 6 O, each V shares faces with 8 Ca, and corners with 6 V (V–O–V 155 to 166°).", "The crystal lies 11 meV per atom above another structure of this formula, one from the Materials Project in space group P2_1/c. That structure has a formation energy of −2.946 eV per atom and 10.8 Å³ per atom, and is listed with 20 atoms in its primitive cell. On its own mesh of k-points, that structure's gap is 0.6 eV in r²SCAN+U (a full calculation may find another magnetic order, and a gap that differs by about 1 eV).", "Occupations of the d shells' natural orbitals, out of 1 for each spin, with U = 1 eV on V: V1, majority 0.94, 0.35, 0.29, 0.28, 0.23 and minority 0.31, 0.28, 0.21, 0.19, 0.14; V2, majority 0.94, 0.35, 0.29, 0.28, 0.23 and minority 0.31, 0.28, 0.21, 0.19, 0.14.", "The electrons with a U may settle in several states, and this is the lowest that a search found in this cell."]}, "run_times": {"relaxation_and_ground_state": ["The learned potential PET-OMat, first guess at the structure, which DFT may not use (10 atoms): 10 s on 4 vCPUs (AMD EPYC).", "r²SCAN+U single point, 5 runs: from 12 s (20 atoms, 24 k-points, spin-polarised, light settings) to 26 s (10 atoms, 108 k-points, spin-polarised) on 4 vCPUs (AMD EPYC), summing to 85 s.", "r²SCAN+U single point, 16 runs (spin-polarised, light settings): from 8 s (10 atoms, 180 k-points) to 23 s (20 atoms, 96 k-points) on 16 vCPUs (AMD EPYC), summing to 3.2 min.", "r²SCAN+U search for the lowest filling of the orbitals, 2 runs (spin-polarised, light settings): 13 s (20 atoms, 12 k-points) and 24 s (10 atoms, 3×3×3 k-mesh) on 4 vCPUs (AMD EPYC).", "r²SCAN+U relaxation, 5 runs (spin-polarised): from 28 s (20 atoms, 90 k-points, 8 steps) to 58 s (20 atoms, 500 k-points, 2 steps) on 16 vCPUs (AMD EPYC), summing to 4.0 min.", "r²SCAN+U single point with band energies, 3 runs (20 atoms, 500 k-points, spin-polarised): from 37 s (bands at 15 k-points) to 61 s (bands at 295 k-points) on 16 vCPUs (AMD EPYC), summing to 2.6 min.", "Together these used 2.7 vCPU-hours."]}}